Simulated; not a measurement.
{"formula": "La2Rh2H5", "space_group": "Imma", "property": "optical response and colour of a metal", "method": {"name": "r²SCAN", "program": "dft", "known_error": "In our tests on 21 metals, its reflectance near 633 nm missed the measured one by 4 percentage points in the median, but by 19 to 28 in copper, TiN and AuAl₂, and in an earlier test by 38 in VN."}, "notes": ["The spectrum is that of independent particles, without local fields or spin–orbit coupling. The free electrons' damping isn't calculated, but taken as 0.1 eV. The transitions between bands are smeared by 0.1 eV, and their lifetimes, which would smooth peaks and dips, are left out.", "A reflectance is a flat surface's at normal incidence, and the colour is that of its mirror reflection in daylight. They and ε are means over polarisations. The film is free-standing and has that mean ε, and the sunlight is AM1.5G. The sphere is far smaller than the wavelength, and a value for a range is a mean over photon energy. The dip is the lowest clear local minimum from 390 to 750 nm, and its place is only rough.", "r²SCAN misplaces the f levels of La, so the transitions from or to them are unreliable.", "The lowest plasmon is taken as the first energy at which ε₁ rises through zero with an ε₂ under 2, or under 5 if that zero is sharp. The strongest peak of energy loss can lie far higher. Over 8 eV ε₁ often grazes zero, so the plasmon can be many eV wide, and another zero could have counted. Its energy hasn't been tested against measurement."], "structure": {"cell": {"a": 5.355, "b": 15.054, "c": 5.312}, "sites": [["La", "8h", 0, 0.1285, 0.5027], ["Rh", "4a", 0, 0, 0], ["Rh", "4e", 0, 0.25, 0.9972], ["H", "4c", 0.25, 0.25, 0.25], ["H", "8g", 0.25, 0.501, 0.25], ["H", "8h", 0, 0.1272, 0.9951]], "relaxed_in": "r²SCAN", "starting_structure": "a calculated one from the Alexandria database"}, "values": {"unscreened_plasma_energy_of_free_electrons_eV": 4.93, "least_unscreened_plasma_energy_over_polarisations_eV": 4.84, "polarisation_of_plasmon_and_onset": "none, as they are those of the mean ε", "lowest_plasmon_eV": 12.3, "interband_onset_eV": null, "reflectance_percent": {"450 nm": 31, "550 nm": 29, "633 nm": 36, "650 nm": 38}, "permittivity_at_633_nm": {"ε1": -0.34, "ε2": 6.4}, "dip_in_reflectance": {"wavelength_nm": 560, "reflectance_percent": 28}, "interband_ε2": {"0.5 eV": 37, "0.75 eV": 12, "1 eV": 6.6, "1.25 eV": 5.4, "1.5 eV": 6.0, "2 eV": 6.0, "3 eV": 7.4, "5 eV": 6.0}, "plasmonic_quality_−ε1/ε2_at_633_nm": 0.05, "colour_CIELAB": {"L*": 62, "a*": 4, "b*": 0, "C*": 4}, "sunlight_absorbed_by_an_opaque_piece_percent": 47, "daylight_through_a_10_nm_film_percent": 54, "width_of_hyperbolic_range_eV": 0.0, "absorption_of_a_small_sphere_in_water_um2_per_um3": {"400 to 700 nm": 22, "700 to 1350 nm": 14}, "mean_interband_ε2_from_800_to_2500_nm": 11}, "ground_state": {"method": "r²SCAN", "program": "dft", "energy_above_hull_meV_per_atom": 27, "magnetic_order": "none"}, "notes_on_the_results": {"notes": ["The free electrons' plasma energy is 4.93 eV (5.0 along a, 4.9 along b and 4.8 along c). The mean ε₁ first rises through zero at 2.00 eV, but with an ε₂ of 6.3 that is too damped to count as a plasmon. The lowest zero that is sharp, or has little loss, is the plasmon at 12.30 eV.", "Up to 8 eV, the mean ε₂ of the transitions between bands has local peaks of 9.5 at 3.3 eV and 7.0 at 6.9 eV. It is already over 1 at 0.3 eV, the lowest energy that is looked at, so no onset is given. A clear window, in which it stays under 1 just above the plasmon, is looked for only where the plasmon lies under 5 eV.", "At 633 nm, depending on the polarisation, it reflects 36% along a, 34% along b and 38% along c, a contrast of 4 points.", "Between 0.5 and 5 eV, a small sphere of it in water absorbs with its most prominent peak at 1.92 eV, where its cross-section for each volume is 26 μm² per μm³ and ε is −0.56 + 6.0i for the polarisation that absorbs most. By 5 eV that cross-section has risen further, to 55. The sphere's plasmon needs ε₁ near −3.5 and a small ε₂.", "From 1.97 eV to 2.03 eV, ε₁ is negative for one polarisation and positive for another. But to count as hyperbolic it has to be larger in size than ε₂ in both, and no such range is 0.05 eV wide. Within that stretch it comes nearest at 1.99 eV, where ε is −0.09 + 6.5i along a, 0.30 + 5.7i along b and −0.36 + 6.7i along c."]}, "run_times": {"this_property": ["r²SCAN single point with independent-particle optics (18 atoms, 256 k-points, 201 bands, k·p interpolation between the k-points): 4.2 min on 4 vCPUs (Intel Xeon)."]}}